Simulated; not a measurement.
{"title": "Selective deposition: binding and first reactions of NMe₃ [trimethylamine] on bare Cu(111)", "notation": "A star marks what is bound to the surface.", "series": [{"series": "Selective deposition: NMe₃ [trimethylamine] on each surface", "what_changes": "the surface"}, {"series": "Selective deposition: each inhibitor on bare Cu(111)", "what_changes": "the inhibitor"}], "method": {"slab": "The slab was cut from the bulk crystal, with 4 atomic layers. The lowest 2 are held at the bulk's places. For this record DFT relaxed all but the 32 held atoms of the slab's 64 (Cu₆₄), in a periodic cell of 10.07 by 10.07 Å at 120° (0.88 nm²) that is 25 Å high.", "dft": "Plane-wave PAW DFT, with a cutoff of 510 eV (around which the plane waves fade out), a 4×4 mesh of k-points shifted from Γ by 0.5 and 0.5 of a step, Gaussian smearing of 0.2 eV and a dipole correction. Each gas is one molecule in a box, at the same cutoff. Structures were converged on r²SCAN+rVV10's own forces, to 0.03 eV/Å unless a doubt says otherwise, by our optimiser, in which a learned potential only chooses the next point. Each energy is then a single point with a search for lower electronic states, magnetic ones included. The values in optB88-vdW, rev-vdW-DF2 and RPBE are such single points on r²SCAN+rVV10's structures, and not those methods' own minima or saddles. RPBE has no dispersion term, so can put a state that dispersion binds, as it does a large adsorbed molecule, far too high.", "search_for_poses": "Poses of the whole molecule were proposed by the learned potential PET-MAD-S 1.6.0 and another learned potential, from 240 starts and by brief heating. DFT relaxed 6 of the lowest. The bound state is the lowest that stayed whole, of those and of the reactions' own starts, and a lower one may exist.", "search_for_reactions": "The sorts of reaction were chosen by rule, from the molecule's groups and the face's sites. Each was searched with the potential PET-MAD (PET-MAD-S 1.6, learned from r²SCAN without spin), with D3(BJ) added, from many docked starts at a few sites of each kind and from the lowest poses, by climbing from half-made bonds and by driving them. DFT followed the likeliest paths of the likeliest sorts, going by their tops and by how firmly their products are held. A product is its own path's, and a lower one may lie at another site. A saddle has a negative curvature in DFT, and was followed down on both sides. No barrier was searched for between the gas, the bound state and a path's own start. A lower path, or another reaction altogether, may exist.", "warnings": "The optimiser's points go through the program's interface for dynamics, which can warn of a trajectory's energy whenever the search jumps to an unrelated structure. A real change of electronic state at a given structure shows against its single point, and is then listed as a doubt.", "states": "All of these are r²SCAN+rVV10's, unless a key names another method. An atom's number is its place in the cell, and a bonded neighbour is any atom within about 1.3 times the sum of the covalent radii, which at a saddle can be a mere contact. Energies count from the surface before the step, with any arriving gas far away. An imaginary wavenumber is from DFT's curvature along a direction that the optimiser's model gave, so its size is a lower limit. Where a molecule has no bound empty level, its LUMO is a state of its box. A d band's centre is taken from 10 eV below the Fermi level to 5 eV above. The dipole is the whole cell's, and is positive where its positive end is on top. Lists of vibrations hold the other atoms still, and so can give a smaller imaginary one. Positions are those of the molecule and the atoms that hold it, with the vacuum along +z."}, "known_errors": ["This method's transition states missed our check against measurements: r²SCAN+rVV10 put 18 of 19, mostly of small molecules on silicon and metals, lower against the gas than experiments do, and was off by 0.38 eV on average (76% of their mean size, or 3.7 decades in a rate at 250 °C), and rev-vdW-DF2 by 0.30 eV (59%). A second check judged r²SCAN+rVV10's mean errors by pass marks that we fixed beforehand. Its measurements are mostly of small molecules, and its desorptions mostly of weakly bound ones, near 200 K. The 55 free-energy barriers to desorption from metals were 22% off, mostly too high, which passes, but is no better than guessing one value for all (rev-vdW-DF2 was 30% off, mostly too low, and misses). Without Au and Ag r²SCAN+rVV10's error is 32%, which would miss. The 31 on bare oxides and graphite were 18% off, which passes (rev-vdW-DF2 was 29% off, and misses). The 20 prefactors of desorption were 1.5 decades off, mostly too high, which only just passes, but is no better than guessing one value for all. The 16 free-energy barriers to a first reaction on metals were 26% off, mostly too low, which misses (rev-vdW-DF2 was 26% off, mostly too low, and misses). The 14 free-energy barriers to a layer's decomposition on metals were 51% off, mostly too high, which misses, and is no better than guessing one value for all (rev-vdW-DF2 was 50% off, and misses). The worst was four times too high, in a perfect layer that left its fragments no free site, and 3 more layers gave no value. The 10 chances that a precursor reacts at a collision were 4.2 decades off, too high in 8, which misses, and is no better than guessing one value for all (rev-vdW-DF2 was 4.0 decades off, too high in 8, and misses). About half of those references are our estimates from the dose that saturates a face, whereas the calculation is for its best site. The 12 chances that H₂ or CH₄ reacts at a collision with a metal were 1.6 decades off, too high in 12, which passes (rev-vdW-DF2 was 1.0 decades off, too high in 10, and passes). The 43 full layers' densities were 27% off, which misses. On metals the outcome was right for 42 of 43 molecules that react on heating, and 18 of 27 that leave whole, which misses. Another 5 of its slowest cases hadn't ended. No rate was checked for a precursor of Mo, Ru or Hf, on a native oxide, or for any precursor on a layer.", "In r²SCAN+rVV10, 39 bound states moved by 0.02 eV on average (1% of the binding), and by 0.2 eV at most. The tops of 34 fastest reactions moved by 0.11 eV (11% of the barrier): four were lower by 0.1 to 0.5 eV, and three were higher, the worst by 0.8 and 1.2 eV. Once a slower reaction's top fell by 0.5 eV, which made it the fastest. Both searches share their potentials and their rules for sites, so they can miss the same path.", "Outside the rates, energies are electronic ones, extrapolated to no smearing, with no zero-point, thermal or entropy terms and no spin–orbit coupling. They hold for this slab and coverage, and the slab's size wasn't varied for this case.", "The face is one ideal slab, without steps, defects or impurities other than any that its description names, and it carries one such molecule in each cell.", "These are calculated steps on ideal slabs, and no forecast of whether or where a film grows, even where the methods agree. A rule that we built on such steps called 22 of 50 published cases of selective deposition rightly (44%), where always saying “no selectivity” gets 25."], "binding": {"value": {"quantity": "adsorption energy, which is negative where it binds. With its sign turned it's the barrier to desorption, if none lies in the way of adsorption", "eV": {"r²SCAN+rVV10": -1.04, "optB88-vdW": -0.89, "rev-vdW-DF2": -0.8, "RPBE": 0.23}, "agreement": "The slab's 3 methods with dispersion agree on the sign, and span 0.24 eV, or 23% of r²SCAN+rVV10's value. RPBE, without dispersion, has the opposite sign to r²SCAN+rVV10."}, "relaxed_poses_above_the_lowest_in_r²SCAN+rVV10_eV": "0.00, 0.01, 0.01, 0.40, 0.40, 0.40. These are the relaxations' own energies, before any search for a lower magnetic state.", "held_by": "1 bond between its N and the face's Cu", "shortest_distances_Å": {"its N to the face's Cu": 2.2}, "states": {"the surface alone": {"bonded_neighbours_Å": {"Cu49": "9 Cu at 2.50 to 2.52"}, "bader_charges_e": {"Cu49": -0.03}, "work_function_eV": 4.93, "d_band_centres_from_the_fermi_level_eV": {"Cu49": -2.64}, "dipole_e_Å": 0.0}, "the free molecule": {"bonded_neighbours_Å": {"C65": "H69 1.09, H70 1.09, H71 1.11, N66 1.45", "N66": "C65 1.45, C68 1.45, C67 1.45"}, "bader_charges_e": {"C65": 0.39, "N66": -1.04}, "homo_lumo_gap_eV": {"r²SCAN+rVV10": 4.96}}, "the bound molecule": {"bonded_neighbours_Å": {"Cu49": "N66 2.20, 9 Cu at 2.55 to 2.64", "C65": "H70 1.09, H69 1.09, H71 1.10, N66 1.47", "N66": "C67 1.47, C65 1.47, C68 1.47, Cu49 2.20"}, "bader_charges_e": {"Cu49": 0.16, "C65": 0.34, "N66": -1.03, "sum over the atoms from the gas": 0.05}, "work_function_eV": 3.73, "dipole_e_Å": 0.59}}, "vibrations": {"method": "r²SCAN+rVV10, harmonic, with imaginary wavenumbers written as negative", "moving_atoms": "C3H9N", "zero_point_energy_less_the_reactants_eV": 0.04, "wavenumbers_per_cm": [3079, 3079, 3079, 3045, 3043, 3043, 2956, 2950, 2949, 1488, 1488, 1486, 1461, 1457, 1454, 1454, 1418, 1418, 1261, 1261, 1220, 1108, 1108, 1052, 1015, 1015, 826, 469, 426, 426, 340, 339, 289, 189, 189, 143, 57, 57, 26]}, "positions_Å": "Cu49 -0.01 5.82 12.35; C65 -1.16 6.58 15.07; N66 -0.01 5.82 14.56; C67 1.23 6.43 15.07; C68 -0.10 4.44 15.07; H69 -1.11 7.61 14.71; H70 -2.09 6.14 14.71; H71 -1.16 6.59 16.17; H72 2.09 5.87 14.71; H73 1.23 6.43 16.17; H74 1.30 7.46 14.71; H75 -1.01 3.97 14.71; H76 -0.10 4.45 16.17; H77 0.76 3.86 14.71"}, "reactions": [{"sort": "scission of one of its C–H bonds", "equation": "NMe₃ → C₃H₈N* + H*, by C–H scission", "reacting_bonds": {"where_the_path's_search_began": "at a C bonded to three H and one N, with the molecule's H brought to a Cu atom bonded to nine Cu, and its C to a Cu atom bonded to nine Cu", "bonds_to_break": ["C65–H69"], "pairs_that_the_search_drew_together": ["H69–Cu60", "C65–Cu59"]}, "outcome": "One saddle was found on the path. The product has a lower form, which a learned potential found and DFT relaxed, and the way to it wasn't calculated. The reaction energy is that form's.", "values": [{"quantity": "barrier, from the bound molecule to the highest saddle", "eV": {"r²SCAN+rVV10": 1.19, "optB88-vdW": 1.18, "rev-vdW-DF2": 1.11, "RPBE": 0.98}, "agreement": "The slab's 3 methods with dispersion span 0.08 eV, or 7% of r²SCAN+rVV10's value."}, {"quantity": "energy of the highest saddle, from the reactants apart", "eV": {"r²SCAN+rVV10": 0.15, "optB88-vdW": 0.29, "rev-vdW-DF2": 0.31, "RPBE": 1.21}, "agreement": "The slab's 3 methods with dispersion agree on the sign, and span 0.16 eV, or 107% of r²SCAN+rVV10's value. RPBE, without dispersion, has the same sign as r²SCAN+rVV10."}, {"quantity": "reaction energy with all the products on the surface, from the reactants apart", "eV": {"r²SCAN+rVV10": -0.38, "optB88-vdW": 0.09, "rev-vdW-DF2": 0.06, "RPBE": 1.33}, "agreement": "The slab's 3 methods with dispersion disagree on the sign, and span 0.47 eV, or 124% of r²SCAN+rVV10's value. RPBE, without dispersion, has the opposite sign to r²SCAN+rVV10."}], "states": [{"state": "the path's start", "is": "a minimum", "energy_eV": -0.64, "lengths_Å": {"C65–H69": 1.12, "H69–Cu60": 3.3, "C65–Cu59": 3.29}, "bonded_neighbours_Å": {"Cu59": "9 Cu at 2.50 to 2.53", "Cu60": "9 Cu at 2.50 to 2.53", "C65": "H71 1.09, H70 1.09, H69 1.12, N66 1.44", "H69": "C65 1.12"}, "bader_charges_e": {"Cu59": -0.01, "Cu60": -0.01, "C65": 0.39, "H69": -0.03, "sum over the atoms from the gas": 0.11}, "work_function_eV": 4.1, "dipole_e_Å": 0.41}, {"state": "the saddle", "is": "a saddle", "energy_eV": 0.15, "lengths_Å": {"C65–H69": 2.03, "H69–Cu60": 1.76, "C65–Cu59": 2.92}, "imaginary_wavenumber_per_cm": 76, "bonded_neighbours_Å": {"Cu59": "H69 1.71, 9 Cu at 2.52 to 2.56", "Cu60": "H69 1.76, 9 Cu at 2.50 to 2.54", "C65": "H70 1.08, H71 1.08, N66 1.32", "H69": "Cu59 1.71, Cu60 1.76, Cu64 1.77"}, "bader_charges_e": {"Cu59": 0.07, "Cu60": 0.05, "C65": 0.57, "H69": -0.28, "sum over the atoms from the gas": 0.18}, "work_function_eV": 3.05, "dipole_e_Å": 0.92, "other_bonds_since_the_reactants": "Cu64–H69 formed"}, {"state": "the path's end", "is": "a minimum", "energy_eV": -0.12, "lengths_Å": {"C65–H69": 2.81, "H69–Cu60": 1.67, "C65–Cu59": 2.25}, "bonded_neighbours_Å": {"Cu59": "H69 1.78, C65 2.25, 9 Cu at 2.47 to 2.73", "Cu60": "H69 1.67, 9 Cu at 2.49 to 2.60", "C65": "H70 1.09, H71 1.09, N66 1.38, Cu59 2.25", "H69": "Cu60 1.67, Cu64 1.69, Cu59 1.78"}, "bader_charges_e": {"Cu59": 0.16, "Cu60": 0.07, "C65": 0.33, "H69": -0.32, "sum over the atoms from the gas": -0.19}, "work_function_eV": 3.71, "dipole_e_Å": 0.6, "other_bonds_since_the_reactants": "Cu59–H69 and Cu64–H69 formed"}, {"state": "the settled product", "bonded_neighbours_Å": {"Cu59": "H69 1.73, 9 Cu at 2.50 to 2.55", "Cu60": "H69 1.73, 9 Cu at 2.50 to 2.55", "C65": "H71 1.10, H70 1.10, N66 1.48, Cu57 2.16, Cu58 2.20", "H69": "Cu64 1.73, Cu60 1.73, Cu59 1.73"}, "bader_charges_e": {"Cu59": 0.07, "Cu60": 0.07, "C65": -0.02, "H69": -0.31}, "work_function_eV": 3.74, "dipole_e_Å": 0.58}], "vibrations_at_its_top": {"method": "r²SCAN+rVV10, harmonic, with imaginary wavenumbers written as negative", "moving_atoms": "C3H9N", "zero_point_energy_less_the_reactants_eV": -0.15, "wavenumbers_per_cm": [3267, 3146, 3144, 3143, 3079, 3074, 2889, 2857, 1581, 1496, 1467, 1466, 1447, 1438, 1420, 1407, 1325, 1155, 1139, 1109, 1092, 1072, 1035, 889, 856, 773, 689, 552, 475, 426, 357, 196, 173, 146, 93, 85, 31, 15, -77]}, "positions_Å": {"the saddle": "Cu59 7.54 1.46 12.20; Cu60 6.28 3.64 12.16; Cu64 8.80 3.64 12.17; C65 7.60 2.16 15.03; N66 6.38 2.27 15.53; C67 5.77 3.58 15.64; C68 5.45 1.16 15.44; H69 7.54 2.88 13.13; H70 8.26 3.01 15.10; H71 8.00 1.18 14.85; H72 5.04 3.58 16.46; H73 5.25 3.82 14.70; H74 6.53 4.34 15.82; H75 6.00 0.22 15.39; H76 4.84 1.26 14.53; H77 4.79 1.17 16.31", "the settled product": "Cu53 7.49 -2.94 12.25; Cu57 5.03 5.86 12.21; Cu58 8.84 -0.74 12.20; Cu59 7.55 1.46 12.18; Cu60 6.28 3.64 12.18; Cu64 8.79 3.63 12.19; C65 4.06 6.69 13.96; N66 2.81 5.98 14.29; C67 1.87 6.81 15.04; C68 3.06 4.73 15.02; H69 7.53 2.91 13.12; H70 4.04 7.71 14.38; H71 4.92 6.20 14.43; H72 2.26 7.03 16.04; H73 0.91 6.29 15.12; H74 1.70 7.75 14.51; H75 3.78 4.12 14.48; H76 2.13 4.17 15.10; H77 3.45 4.95 16.02"}}], "rates": {"about": "Rates are by transition-state theory, from each named method's energies on r²SCAN+rVV10's structures, with a value for each temperature. The spread is the range of the methods' logarithms. rev-vdW-DF2 and optB88-vdW are close kin, so their agreement shows little. Gases are ideal, with their translation, rigid rotation, symmetry number and spin. Calculated vibrations are r²SCAN+rVV10's harmonic ones, of the whole molecule and of the surface's light atoms that it engages. A small imaginary one counts as real, and any under 50 cm⁻¹ is raised to that. Every site is taken to cover 0.2 nm², to match the calculated one, to ignore its neighbours and to trap each molecule that strikes it while it's empty. Desorption follows from that by detailed balance. “At once” marks a constant over kT/h, about 10¹³ s⁻¹, where this theory fails and no spread is given. A reaction's rate is how fast an unreacted site is converted for good, if that were its only reaction. A product can fall back until its by-product leaves, or until a further step uses it up, which is assumed to take a second. Only the time that a site spends unreacted is counted, so a rate can exceed that step's. An H atom that splits off an arriving molecule on a metal is assumed not to return. The rate includes the wait for a molecule, so it can't exceed the collisions, and methods that all reach that limit may still differ on the barrier. Tunnelling, other conformers and a weakly bound molecule's free gliding are left out, so the spread isn't the whole error. These are single steps on an ideal face, and not rates of growth.", "celsius": [150, 250, 350, 450], "gas_pressure_Pa": 10, "log10_collisions_with_a_site_per_second": [4.5, 4.5, 4.4, 4.4], "the_whole_molecule": {"vibrations": "calculated", "entropy_of_adsorption_J_per_mol_K_at_250_C_and_1_bar": -159, "desorption": {"log10_prefactor_per_second_at_250_C": 16.6, "arrhenius_activation_energy_eV_at_250_C": {"r²SCAN+rVV10": 0.93, "rev-vdW-DF2": 0.69, "optB88-vdW": 0.78}, "log10_rate_constant_per_second": {"r²SCAN+rVV10": [5.5, 7.6, 9.0, 10.0], "rev-vdW-DF2": [8.3, 9.9, 11.0, 11.7], "optB88-vdW": [7.2, 9.0, 10.2, 11.1], "spread": [2.8, 2.3, 2.0, 1.7]}}, "log10_share_of_sites_taken_if_it_did_not_react": {"r²SCAN+rVV10": [-1.0, -3.1, -4.6, -5.6], "rev-vdW-DF2": [-3.8, -5.4, -6.5, -7.3], "optB88-vdW": [-2.7, -4.6, -5.8, -6.7], "spread": [2.8, 2.3, 1.9, 1.7]}}, "reactions": [{"equation": "NMe₃ → C₃H₈N* + H*, by C–H scission", "note": "By r²SCAN+rVV10 at 150 °C its H could return within a second, so its rate holds only if that H is carried off.", "vibrations": "calculated", "over_its_transition_state_from_the_bound_molecule": {"log10_prefactor_per_second_at_250_C": 13.6, "arrhenius_activation_energy_eV_at_250_C": {"r²SCAN+rVV10": 1.05, "rev-vdW-DF2": 0.96, "optB88-vdW": 1.04}, "log10_rate_constant_per_second": {"r²SCAN+rVV10": [1.2, 3.5, 5.2, 6.4], "rev-vdW-DF2": [2.2, 4.4, 5.8, 6.9], "optB88-vdW": [1.3, 3.7, 5.3, 6.5], "spread": [1.0, 0.9, 0.6, 0.5]}}, "log10_reverse_rate_constant_per_second": {"r²SCAN+rVV10": [7.3, 8.6, 9.4, 10.1], "rev-vdW-DF2": [10.6, 11.2, 11.7, 12.0], "optB88-vdW": [11.2, 11.7, 12.1, 12.3], "spread": [3.9, 3.1, 2.7, 2.2]}, "log10_chance_that_a_colliding_molecule_reacts_before_it_leaves": {"r²SCAN+rVV10": [-4.3, -4.1, -3.9, -3.7], "rev-vdW-DF2": [-6.2, -5.6, -5.1, -4.8], "optB88-vdW": [-5.9, -5.4, -5.0, -4.7], "spread": [1.9, 1.5, 1.2, 1.1]}, "log10_rate_per_site_per_second": {"r²SCAN+rVV10": [0.2, 0.4, 0.6, 0.7], "rev-vdW-DF2": [-1.6, -1.1, -0.7, -0.4], "optB88-vdW": [-1.4, -0.9, -0.6, -0.3], "spread": [1.8, 1.5, 1.3, 1.1]}}]}, "run_times": ["placing of the adsorbate's starts, by geometry alone: 4 s on 4 vCPUs (AMD EPYC).", "relaxations with a learned potential, and not DFT, 2 runs (77 atoms): 3 to 21 s each on one shared H100.", "anneals by molecular dynamics, and relaxations with a learned potential, and not DFT, 2 runs (77 atoms): 43 to 52 s each on one shared H100.", "search for poses with the learned potential PET-MAD-S 1.6.0 and D3 (77 atoms): 1,393 s on 16 vCPUs (AMD EPYC).", "r²SCAN+rVV10 relaxation, with the learned potential PET-MAD choosing the steps, 8 runs (64 to 77 atoms): 83 to 318 s each on 16 vCPUs (AMD EPYC).", "r²SCAN+rVV10 single point, with a search for lower electronic states, 6 runs (64 to 77 atoms): 494 to 725 s each on 16 vCPUs (AMD EPYC).", "r²SCAN+rVV10 relaxation of a molecule in the DFT code, with the learned potential PET-MAD choosing the steps (13 atoms): 27 s on 8 vCPUs (AMD EPYC).", "r²SCAN+rVV10 single point of a molecule in the DFT code, with a search for lower electronic states (13 atoms): 24 s on 8 vCPUs (AMD EPYC).", "search for the step's paths with the learned potential PET-MAD and D3(BJ) (77 atoms): 1,813 s on 16 vCPUs (AMD EPYC).", "r²SCAN+rVV10 search for saddles and their ends in the DFT code, with the learned potential PET-MAD choosing the steps (77 atoms): 2,729 s on 16 vCPUs (AMD EPYC).", "rev-vdW-DF2 single point, with a search for lower electronic states, 3 runs (64 to 77 atoms): 218 to 873 s each on 16 vCPUs (AMD EPYC, Intel Xeon).", "optB88-vdW single point, with a search for lower electronic states, 3 runs (64 to 77 atoms): 267 to 1,128 s each on 16 vCPUs (AMD EPYC, Intel Xeon).", "RPBE single point, with a search for lower electronic states, 3 runs (64 to 77 atoms): 198 to 1,097 s each on 16 vCPUs (AMD EPYC, Intel Xeon).", "rev-vdW-DF2 single point of a molecule in the DFT code, with a search for lower electronic states (13 atoms): 16 s on 8 vCPUs (AMD EPYC).", "optB88-vdW single point of a molecule in the DFT code, with a search for lower electronic states (13 atoms): 21 s on 8 vCPUs (AMD EPYC).", "RPBE single point of a molecule in the DFT code, with a search for lower electronic states (13 atoms): 10 s on 8 vCPUs (AMD EPYC).", "rev-vdW-DF2 single points on 3 structures in the DFT code, with a search for lower electronic states (77 atoms): 1,066 s on 16 vCPUs (AMD EPYC).", "optB88-vdW single points on 3 structures in the DFT code, with a search for lower electronic states (77 atoms): 1,170 s on 16 vCPUs (AMD EPYC).", "RPBE single points on 3 structures in the DFT code, with a search for lower electronic states (77 atoms): 884 s on 16 vCPUs (AMD EPYC).", "r²SCAN+rVV10 force constants by finite differences in the DFT code, 3 runs (77 atoms): 3,436 to 10,301 s each on 16 vCPUs (AMD EPYC, Intel Xeon).", "r²SCAN+rVV10 force constants by finite differences in the DFT code (13 atoms): 364 s on 8 vCPUs (AMD EPYC)."]}